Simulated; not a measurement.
{"formula": "KPbScBr6", "space_group": "P-31c", "property": "refractive index and optical absorption", "method": {"name": "r²SCAN with spin–orbit coupling, by independent particles, with the shift that would give HSE06's gap without the coupling, and without excitons, local fields or phonons", "program": "dft", "known_error": "In our tests it missed 15 measured gaps of compounds of Tl, Pb or Bi by 0.4 eV on average, mostly too low, and eight refractive indices were 4% too high."}, "notes": ["Each transition is smeared by 0.1 eV, which limits how well an onset is placed.", "In our tests on five halides of Tl or Pb, HSE06's gap with the coupling was 0.4 to 1.0 eV narrower than the measured one.", "The remaining notes are on the crystal's structure and ground state.", "The gap of a halide in r²SCAN+rVV10 is typically 25 to 35% too narrow, by our tests.", "With spin–orbit coupling a gap in r²SCAN+rVV10 is usually too narrow, so it needn't be nearer the real one than the gap without."], "values": {"refractive_index_at_long_wavelengths": 1.93, "electronic_permittivity": 3.71, "refractive_index_at_589_nm": 2.0, "refractive_index_at_589_nm_by_polarisation": {"across c": 2.03, "along c": 1.93}, "birefringence_at_long_wavelengths": 0.081, "birefringence_at_589_nm": 0.103, "abbe_number": 17, "onset_of_direct_absorption_at_1_per_μm_eV": 4.12, "onset_above_band_gap_eV": 0.0, "onset_of_direct_absorption_at_10_per_μm_eV": 4.12, "direct_absorption_at_589_nm_per_μm": 0, "efficiency_of_an_ideal_solar_cell_0.5_μm_thick_by_direct_absorption_percent": 0.0}, "structure": {"cell": {"a": 7.404, "c": 13.211}, "sites": [["K", "2b", 0, 0, 0], ["Pb", "2c", "1/3", "2/3", 0.25], ["Sc", "2d", "2/3", "1/3", 0.25], ["Br", "12i", 0.0366, 0.3835, 0.6317]], "relaxed_in": "r²SCAN+rVV10", "starting_structure": "a calculated one from the Alexandria database"}, "ground_state": {"method": "r²SCAN+rVV10", "program": "dft", "energy_above_hull_meV_per_atom": 29, "magnetic_order": "none"}, "notes_on_the_results": {"notes": ["Every transition is moved up by 0.87 eV, which without the coupling would make the least direct gap 4.30 eV, as in HSE06. The coupling narrows r²SCAN's least direct gap by 0.18 eV, to 3.24 eV, which the shift makes 4.12 eV. It narrows r²SCAN's band gap by 0.18 eV, and the same change turns the 4.30 eV in HSE06 into 4.12 eV.", "All polarisations reach 1 per μm together, at 4.12 eV.", "Up to 11 eV, the mean ε₂, smoothed by 0.1 eV, has peaks of 4.0 at 4.3 eV, 3.4 at 4.8 eV, 3.7 at 5.5 eV and 4.8 at 6.5 eV.", "Without the coupling, by the same functional and shift, absorption would reach 1 per μm at 4.30 eV, which is at its band gap of 4.30 eV; the spread between polarisations would be 0.24 eV; the index at 589 nm would be 1.97; the Abbe number would be 19.0; a film's efficiency would be 0.0%.", "HSE06's own gap with the coupling is 3.94 eV, where this spectrum takes 4.12."]}, "run_times": {"this_property": ["r²SCAN single point, 2 runs (18 atoms): 12 s (18 k-points) and 23 s (75 k-points) on 4 vCPUs (Intel Xeon).", "r²SCAN single point with band energies (18 atoms, 18 k-points, bands at 26 k-points): 8 s on 16 vCPUs (Intel Xeon).", "r²SCAN single point with band energies (18 atoms, 18 k-points, bands at 14 k-points): 25 s on 4 vCPUs (Intel Xeon).", "HSE06 single point with band energies (18 atoms, 12 k-points, bands at 3 k-points): 22 s on 16 vCPUs (Intel Xeon).", "r²SCAN+SOC single point with band energies (18 atoms, 18 k-points, with a search for the band edges over many further k-points): 19 s on 16 vCPUs (Intel Xeon).", "r²SCAN+SOC single point with independent-particle optics (18 atoms, 48 k-points, 1,296-point k-mesh for the optics, 386 bands): 19 min on 16 vCPUs (Intel Xeon).", "r²SCAN single point with independent-particle optics (18 atoms, 48 k-points, 1,296-point k-mesh for the optics, 193 bands): 85 s on 16 vCPUs (Intel Xeon).", "r²SCAN single point with independent-particle optics (18 atoms, 48 k-points, 193 bands, k·p interpolation between the k-points): 1.7 min on 4 vCPUs (Intel Xeon).", "Together these used 5.8 vCPU-hours."]}}